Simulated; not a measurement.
{"series": "Zr(CH3)2Cp2* → Zr(cyclo[CCHCHCHCH])(CH3)2(Cp)* + H* (Cp is cyclopentadienyl, C5H5), on the clean faces of conductors", "what_changes": "the face", "about": "These values are gathered from the members' own records, and the series may have further members that aren't given here. A pair of members is compared in the methods that have both. The methods disagree on it if two put it in opposite orders, each by more than any stated margin, and it's otherwise too close to tell if one is within that margin. Signs are counted likewise. A percentage is null where the mean size is within the margin. Agreement between methods doesn't show that they're right.", "quantities": [{"quantity": "the reaction's energy, in eV", "methods_and_checks": ["Plane-wave PAW DFT. rev-vdW-DF2 made the structures and vibrations, from starts that learned potentials proposed, and r²SCAN+rVV10, optB88-vdW and RPBE are single points on those structures. optB88-vdW is close kin to rev-vdW-DF2, so their agreement shows little, and RPBE has no dispersion, so it binds large fragments too weakly. A star marks what is adsorbed. Each fragment is alone in its cell on a clean face, where a film that grows is crowded and rough. Energies are electronic, with no zero-point energy unless they say so. Against 9 binding energies of H, O and small molecules on Ru, Rh and Ir, derived from measurements, the mean absolute error was 0.33 eV (29% of the mean size) in rev-vdW-DF2, 0.49 (43%) in r²SCAN+rVV10, 0.33 (29%) in optB88-vdW and 0.29 (25%) in RPBE. In rev-vdW-DF2, all of them were too strong. RPBE's error is mostly that of NH₃ and two alkanes, which it binds too weakly or not at all. In rev-vdW-DF2, 7 differences between them of over 0.2 eV (0.61 on average) were 25% off, and 100% had the right sign. So rev-vdW-DF2 missed our pass mark (0.2 eV and 25%, with differences under 50% off and 85% right in sign). Trends between faces are barely tested. No measured case had a halogen, a precursor or a large ligand, or was on Mo or a compound. In all 26 whole reactions that were checked against tabulated enthalpies (of metal halides, carbonyls and RuO₄), all four methods put the way from the gaseous precursor to the film too far uphill, by a mean 1.6 to 1.9 eV a molecule (47% to 57% of the mean size). Their spread doesn't show this error, and how it's shared among the steps is unknown."], "members": [{"member": "D0₂₃-ZrAl₃(110)", "note": "Zr(CH3)2Cp2* is taken as it lands from the gas, with no full bond from its Zr to the slab. A form with one may be much lower, and may be the one in which it lands on another face.", "rev-vdW-DF2": -0.36, "r²SCAN+rVV10": -0.34, "optB88-vdW": -0.39, "RPBE": -0.06}, {"member": "ZrSi₂(021)", "note": "Zr(CH3)2Cp2* is taken as it lands from the gas, with no full bond from its Zr to the slab. A form with one may be much lower, and may be the one in which it lands on another face.", "rev-vdW-DF2": -0.73, "r²SCAN+rVV10": -0.83, "optB88-vdW": -0.67, "RPBE": -0.15}]}, {"quantity": "the barrier, as the rise from the reactants to the highest of them, the top and the products, in eV"}]}